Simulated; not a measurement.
{"formula": "Ti2Ni9Ir", "space_group": "C2/m", "property": "magnetic ground state among collinear orders", "method": {"name": "r²SCAN", "program": "dft", "known_error": "On metals of V to Ni other than oxides and halides in our tests, it told rightly whether a magnet has a net moment or is an antiferromagnet in 82 of 96, made strong magnets' net moments 14% too large on average, and gave moments to 13 of 22 that have no magnetic order. Its competing phases and elements may have used any of our builds. Put on one zero, their energies agreed within 0.13 meV per atom in nine of ten, but about one magnetic run in fifty ended in another state."}, "notes": ["The moments are spins alone, and a site's is that within a sphere whose radius is about 0.4 of its atom's shortest bond.", "A label such as Ni1 counts that element's sites, in the structure's order.", "The values with spin–orbit coupling rest on a further run, with no atom moved and the spins started along c. All the others leave it out.", "Moments that are too large can reverse the polarisation's sign, as they do in iron.", "In our tests r²SCAN made most magnetic metals' net moments too large, a few by over half. A weak moment can be several times too large, and even a large one may not be real."], "caution": "Some of these results are doubtful; see the notes after them.", "values": {"magnetic_order": "ferromagnetic", "kind_of_order_is_decided_in_this_method": false, "net_moment_μB_per_formula_unit": 2.13, "magnetisation_T": 0.18, "site_moments_μB": {"Ti": -0.14, "Ni1": 0.24, "Ni2": 0.35, "Ni3": 0.19, "Ni4": 0.28, "Ni5": 0.36, "Ir": 0.17}, "spin_polarisation_at_fermi_level_percent": -38, "with_spin_orbit": {"sizes_of_spin_moments_μB": {"Ni": {"from": 0.13, "to": 0.28}}, "net_spin_moment_μB_per_formula_unit": 1.6}, "without_it_on_the_same_k_points": {"sizes_of_spin_moments_μB": {"Ni": {"from": 0.16, "to": 0.32}}, "net_spin_moment_μB_per_formula_unit": 1.84}, "list_of_orders": [{"order": "parallel spins", "energy_meV_per_magnetic_atom": 0}, {"order": "no moments", "energy_meV_per_magnetic_atom": 2.5}]}, "structure": {"cell": {"a": 10.721, "b": 3.593, "c": 7.987, "beta": 116.65}, "sites": [["Ti", "4i", 0.4154, 0, 0.7531], ["Ni", "2a", 0, 0, 0], ["Ni", "4i", 0.0863, 0, 0.7567], ["Ni", "4i", 0.1688, 0, 0.504], ["Ni", "4i", 0.2496, 0, 0.2476], ["Ni", "4i", 0.3298, 0, -0.0004], ["Ir", "2d", 0, 0.5, 0.5]], "relaxed_in": "r²SCAN", "starting_structure": "a calculated one from the Alexandria database"}, "ground_state": {"method": "r²SCAN", "program": "dft", "energy_above_hull_meV_per_atom": 54}, "notes_on_the_results": {"notes": ["By their coarse meshes of k-points, the list's energies can be several meV off.", "The polarisation is averaged over about 0.1 eV, and is negative since it favours the minority spin.", "The magnetic order is undecided, since the lowest states are too close to rank with confidence. One of them has no moments, and the values are for another. DFT often gives a metal weak moments that the real one lacks, so this one's may not be real.", "This is the lowest state found from ten collinear starts. The list's distances and energies, per Ni, are from rougher runs with fewer k-points, on the structure relaxed from parallel spins. With the two compared states relaxed and with the full k-points, the best other state lies 1.6 meV per Ni higher."]}}